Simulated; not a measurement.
{"formula": "EuUI6", "space_group": "C2/c", "property": "magnetic ordering temperature, exchange couplings and magnons", "method": {"name": "r²SCAN+U (U = 5.4 eV on Eu) linear response, with a classical Monte Carlo", "program": "The DFT code and UppASD 6.0.2", "known_error": "In our tests its ordering temperature was within a fifth of the measured one for two antiferromagnetic insulators of Eu, but up to nearly twice it for two ferromagnetic ones and for MnF₂, and 14 to 41% too low for 9 of 12 insulators of 3d elements."}, "notes": ["These values belong to the calculated collinear order, which may well not be the real one, and another order would have others.", "The spins are turned slightly, with all the electrons free to relax, and the energy is mapped on E = −Σ J e·e over pairs of unit vectors, so a positive J favours parallel spins.", "The response is on a k-mesh of 45 points, with 172 empty bands and a smearing of 0.05 eV.", "The Curie–Weiss temperature is much rougher than an ordering temperature, and can have the wrong sign where couplings compete.", "The model leaves out the spins' dipolar energy, which matters where they order at a few kelvin.", "With a U the couplings and magnons may still be too strong. Classical spins order too low, which can hide that in the temperature.", "The remaining notes are on the crystal's structure and ground state.", "r²SCAN can make the volume of a compound of divalent Eu 5% too small.", "A partly filled 5f shell has several states in r²SCAN, and a calculation can end in one that is up to 0.1 eV per atom above the lowest, with another gap and another ranking of the magnetic orders.", "The ground state's moments on uranium are the spins alone, without the orbital moments that spin–orbit coupling brings. The real moments on uranium, and their order, may be quite different, or they may vanish.", "The ground state's band edges weren't searched for again with spin–orbit coupling, so its gap with that may be too wide. The ground state's two gaps alone don't show whether spin–orbit coupling has inverted the bands.", "r²SCAN+rVV10 can choose the wrong magnetic order, or give one to a crystal that really has none."], "caution": "Some of these results are doubtful; see the notes after them.", "structure": {"cell": {"a": 7.745, "b": 13.294, "c": 14.244, "beta": 100.21}, "sites": [["Eu", "4e", 0, 0.0809, 0.25], ["U", "4e", 0, 0.4162, 0.25], ["I", "8f", 0.1148, 0.2564, 0.1217], ["I", "8f", 0.1169, 0.4221, 0.6249], ["I", "8f", 0.1384, 0.0842, 0.6214]], "relaxed_in": "r²SCAN+rVV10", "starting_structure": "a calculated one from the Open Quantum Materials Database"}, "values": {"curie_temperature_K": null}, "ground_state": {"method": "r²SCAN+rVV10", "program": "dft", "energy_above_hull_meV_per_atom": 0, "magnetic_order": "ferromagnetic", "kind_of_order_is_decided_in_this_method": false}, "notes_on_the_results": {"notes": ["Because of the f moments of U, none of the figures below is given as a value.", "In this calculation it is an insulator. Its spins are Eu 6.93 and U 2.03 μB, with what they induce around them. Spin–orbit coupling is left out, and the functional describes the f moments of U badly, so what follows may be far from the truth.", "The chief couplings in meV, each with the first atom's number of such neighbours: Eu–U +2.29 (3 at 4.45 Å); U–U −0.08 (4 at 7.69 Å), −0.08 (2 at 7.74 Å), +0.06 (2 at 8.69 Å).", "All of one atom's couplings add up to: Eu +6.92, U +6.59 meV. The model fades them out between 7 and 14 Å, and each sum is of the faded ones, though the chief couplings are given whole.", "In the model this order is stable against every small turn, so no spiral, canting or other order lies lower.", "In a classical Monte Carlo (UppASD) it orders at 12 K, against 26 K in mean field. In one direction its order has next to no stiffness, since its layers or chains are hardly coupled or since couplings cancel, and a lone layer or chain of such spins never quite orders. So the Monte Carlo's figure is only an estimate: the temperature at which the order spreads across the finite sample that was simulated, or across one of its layers. Whether and where the real crystal orders would depend on its anisotropy and on quantum fluctuations, which are left out. The Curie–Weiss temperature is +14 K for these classical spins.", "Magnons, by UppASD's linear spin-wave theory without anisotropy: their band is 9.0 meV wide, and the stiffness D of ħω = Dq² is 5.9 meV Å², the geometric mean of three principal values that run from 1.1 to 15. That is an exchange stiffness A of 0.06 pJ/m.", "In our tests this response put near neighbours' couplings up to about 4 meV too far in favour of the order that it started from. With couplings as weak as these, that can decide whether the order is stable, and raise its temperature and its magnons' energies and speeds.", "With the same couplings, quantum spins that all had one S would have mean-field and Curie–Weiss temperatures (S + 1)/S times as large as these classical ones. But the model's moments differ in size, and if the real spins do too, no such factor holds.", "The remaining notes are on the crystal's structure and ground state.", "The magnetic order is undecided, since the lowest states are too close to rank with confidence.", "r²SCAN puts europium's filled 4f states too high, so the real gap may be much wider than r²SCAN's. r²SCAN puts the filled 5f levels of uranium too high and the empty ones too low, so the real gap may be much wider than r²SCAN's, as it was by 1.5 to 2 eV in our tests of three dioxides."]}, "run_times": {"this_property": ["r²SCAN+U single point (16 atoms, 24 k-points, spin-polarised, light settings): 49 s on 16 vCPUs (AMD EPYC).", "r²SCAN+U single point with exchange couplings (16 atoms, 45 k-points, spin-polarised): 6.6 min on 32 vCPUs (AMD EPYC).", "UppASD, classical Heisenberg Monte Carlo temperature scan with the model's ground state and spin waves (4 spins and 120 couplings per cell, supercells of some thousands of spins): 65 s on 16 vCPUs (AMD EPYC).", "Together these used 4.0 vCPU-hours."]}}